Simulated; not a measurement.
{"formula": "LiCoO2", "space_group": "R-3m", "property": "relaxed structure and ground state", "method": {"name": "r²SCAN+D3", "program": "dft", "in_general": "The crystal is relaxed with density functional theory in a plane-wave PAW code, using r²SCAN+D3, with spin. That is r²SCAN, a meta-GGA functional, with the D3(BJ) correction for dispersion forces. DFT starts from a learned potential's guess (PET-MAD or PET-OMat) where that lies near the starting structure, and from the starting structure too where the guess goes far. A few collinear magnetic orders are tried wherever a moment survives, and the relaxation keeps the starting symmetry unless such an order lowers it. All this is at 0 K, for perfectly ordered crystals, without zero-point energy, spin–orbit coupling or a Hubbard U. D3 adds an attraction between pairs of atoms, whose strength goes by their elements and their numbers of neighbours. It is used with Becke–Johnson damping and without its three-body term. D4 has one, but its pair terms differ too, since they depend on charges and have other fitted numbers. In the binding between layers, chains or molecules, that difference outweighed the triples in about half of 38 crystals that we compared. For some elements the pairs' strength can change abruptly with the number of neighbours, which put steps of up to 75 meV per atom in the energies of their measured crystals as we scaled the cells. Such steps turned up with Cr, Mn, Fe, Co, Ni, Ge, Mo, Tc, Ru, Pd, In, Sn, W, Re, Tl and Pb, though seldom with some of them."}, "notes": ["The dispersion term of r²SCAN+D3 can change abruptly with an atom's number of neighbours. As we scaled measured crystals' cells, this put steps of up to 15 meV per atom in the energies of some with Co. We didn't check this crystal or its elements' references for such a step. One could make its cell and energy wrong."], "structure": {"cell": {"a": 2.799, "c": 13.841}, "sites": [["Li", "3a", 0, 0, 0], ["Co", "3b", 0, 0, 0.5], ["O", "6c", 0, 0, 0.2401]], "relaxed_in": "r²SCAN+D3", "starting_structure": "a measured one from the Crystallography Open Database", "before_relaxation": {"space_group": "R-3m", "cell": {"a": 2.815, "c": 14.052}, "sites": [["Li", "3a", 0, 0, 0], ["Co", "3b", 0, 0, 0.5], ["O", "6c", 0, 0, 0.2397]]}}, "values": {"volume_Å3_per_atom": 7.83, "density_g_per_cm3": 5.19, "formation_energy_eV_per_atom": -1.793, "band_gap_eV": 1.93, "least_direct_gap_eV": 1.97, "magnetic_order": "none"}, "measured": ["Measured at 298 K: a = 2.815 Å and c = 14.052 Å (Lin et al., Crystal Growth & Design, 2012; COD 4505482). The relaxed volume is 2.6% smaller. In the measured cell, the relaxed fractional coordinates put every atom within 0.01 Å of its measured place."], "notes_on_the_results": {"notes": ["Relaxed LiCoO₂: space group R-3m, 4 atoms in the primitive cell, 7.83 Å³ per atom, 5.19 g/cm³", "Neighbours: Li has 6 O at 2.07 Å [LiO₆ octahedron, angles 85 to 95°]. Co has 6 O at 1.91 Å [CoO₆ octahedron, angles 86 to 94°]. O has 3 Co at 1.91 Å and 3 Li at 2.07 Å. The shortest Li–Li distance is 2.80 Å, Co–Co 2.80 Å and Li–Co 2.82 Å.", "Formation energy: −1.793 eV per atom, from bcc Li (space group Im-3m), ferromagnetic fcc Co (space group Fm-3m; r²SCAN+D3 puts this form 24 meV per atom lower than hcp Co) and O₂ molecules.", "Magnetism: no moments. No lower state came from starting with parallel or opposed spins.", "Band gap (r²SCAN+D3): 1.93 eV, indirect, from a point near k = (0.19, 0, 1.33) to a point near k = (0.27, 0, 1.13). At their nearest, the two edges' k-points lie 0.22 Å⁻¹ apart. The least direct gap is 1.97 eV, at a point near k = (0.24, 0, 1.14). Here k is in the reciprocal axes of the conventional cell."]}, "run_times": {"this_calculation": ["r²SCAN+D3 single point, 8 runs: from 1 s (4 atoms, 196 k-points, light settings) to 27 s (8 atoms, 256 k-points, spin-polarised, light settings) on 4 vCPUs (Intel Xeon), summing to 1.8 min.", "r²SCAN+D3 relaxation (4 atoms, 256 k-points, 5 steps): 4 s on 4 vCPUs (Intel Xeon).", "r²SCAN+D3 single point with band energies, 2 runs (4 atoms, 256 k-points): 2 s (bands at 182 k-points) and 2 s (bands at 25 k-points) on 4 vCPUs (Intel Xeon).", "s-dftd3, D3 dispersion energies at several volumes (4 atoms): 1 s on 4 vCPUs (AMD EPYC).", "Together these used 7.8 vCPU-minutes."]}}